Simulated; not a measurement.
{"formula": "C7H6CuMo2N4O7", "space_group": "P-1", "property": "surface energy and band edges", "of": {"face": "(0 1 1)", "termination": "O (out of OH2), with 2 H (out of OH2) at 0.63 Å and N at 0.86 Å beneath it as cut"}, "method": {"name": "r²SCAN+rVV10 on a slab, with HSE06 for the band edges that are marked so", "program": "dft", "known_error": "Magnets with a gap are untested, and on ten faces of other crystals ionisation energies were on average 0.8 eV too low in r²SCAN and 0.4 eV off in HSE06, and up to 1.7 and 1.1 too low."}, "notes": ["The slab was started in the crystal's magnetic order, and no other was tried at the face.", "The band edges are the crystal's own, and leave out the face's states in the gap.", "Layers, chains or molecules can stay where the learned potential left them, with forces under the limit, so the outer atoms' moves are unsure.", "The moments are sizes, for each element's outermost atoms, however deep those lie. Each is within a sphere whose radius is about 0.4 of its atom's shortest bond, so a change in that bond at the face changes the value by that alone.", "The cut isn't flat, but goes round some atoms.", "The cut breaks 2.2 Cu–N (1.96 Å) and 2.2 N–H (1.07 Å) bonds per nm², for the two new faces together.", "The slab's atoms weren't shaken in DFT, so any distortion that orders the orbitals at the face may have been missed. In our tests with a U on six faces whose ions have a choice of orbitals, shaking lowered two surface energies, by 12 and 23%.", "The slab is bare and stoichiometric. A learned potential (PET-OMat) chose its cut and starting positions, from which r²SCAN+rVV10 relaxed it, with its middle held. A reconstruction may have been missed.", "The remaining notes are on the crystal's structure and ground state.", "r²SCAN binds monovalent Cu in oxides too weakly against divalent Cu and the metal, by about 0.1 eV for each Cu atom in our test against measurement. So it makes Cu₂O unstable against CuO and Cu, though the real one is stable.", "Without a U, the gap in r²SCAN+rVV10 of a compound with moments on an open d shell can be several times too narrow.", "r²SCAN+rVV10 can choose the wrong magnetic order, or give one to a crystal that really has none."], "caution": "Some of these results are doubtful; see the notes after them.", "values": {"surface_energy_J_per_m2": 0.4, "ionisation_energy_eV": 7.15, "electron_affinity_eV": 5.34, "ionisation_energy_hse06_eV": 7.97, "electron_affinity_hse06_eV": 4.99, "gap_at_face_eV": 0.91, "filled_surface_states_above_valence_top_eV": 0.17, "empty_surface_states_below_conduction_bottom_eV": 0.72, "tensile_surface_stress_averaged_over_directions_N_per_m": 0.2, "outer_atoms_move_out_from_slab_middle_A": {"O": 0.15}, "moment_within_spheres_of_topmost_atoms_μB": {"Cu": 0.6}, "their_moment_within_spheres_in_the_crystal_μB": {"Cu": 0.64}}, "structure": {"cell": {"a": 5.088, "b": 9.415, "c": 12.194, "alpha": 110.54, "beta": 94.09, "gamma": 90.74}, "sites": [["Cu", "2i", 0.2483, 0.0719, 0.1193], ["Mo", "2i", 0.1728, 0.0662, 0.7229], ["Mo", "2i", 0.3713, 0.1177, 0.4395], ["C", "2i", 0.0361, 0.6557, 0.7192], ["C", "2i", 0.0667, 0.5007, 0.6646], ["C", "2i", 0.1963, 0.7355, 0.0229], ["C", "2i", 0.2744, 0.5477, 0.2335], ["C", "2i", 0.306, 0.3926, 0.182], ["C", "2i", 0.3114, 0.6096, 0.9486], ["C", "2i", 0.4958, 0.3281, 0.0991], ["O", "2i", 0.0436, 0.1605, 0.4126], ["O", "2i", 0.0543, -0.0029, 0.8297], ["O", "2i", 0.1227, 0.8777, 0.3373], ["O", "2i", 0.3148, 0.2409, 0.8062], ["O", "2i", 0.3398, 0.0447, 0.5685], ["O", "2i", 0.4883, 0.9265, 0.7078], ["O", "2i", 0.485, 0.7069, 0.4841], ["N", "2i", 0.0913, 0.5949, 0.3092], ["N", "2i", 0.1516, 0.2926, 0.2077], ["N", "2i", 0.3136, 0.8637, 0.0194], ["N", "2i", 0.4991, 0.175, 0.055], ["H", "2i", 0.0354, 0.7421, 0.077], ["H", "2i", 0.0832, 0.716, 0.3442], ["H", "2i", 0.1642, 0.738, 0.7037], ["H", "2i", 0.2137, 0.4527, 0.603], ["H", "2i", 0.2662, 0.4907, 0.9303], ["H", "2i", 0.3942, 0.6338, 0.2174]], "relaxed_in": "r²SCAN+rVV10", "starting_structure": "a measured one from the Crystallography Open Database", "slab": {"atoms": 162, "thickness_A": 18.0, "surface_cell": {"a": 5.09, "b": 17.83, "gamma": 87.6}}}, "ground_state": {"method": "r²SCAN+rVV10", "program": "dft", "energy_above_hull_meV_per_atom": 199, "magnetic_order": "antiferromagnetic"}, "notes_on_the_results": {"notes": ["Relaxing forms new O–H bonds of 0.97 Å.", "The gap at the face isn't converged with thickness: a thinner slab's is at most 0.57 eV.", "The remaining notes are on the crystal's structure and ground state.", "Its volume ends 7% smaller than in the measured structure from which it began. The calculation leaves out thermal and zero-point expansion."]}, "run_times": {"this_property": ["The learned potential PET-OMat, first guess at the structure, which DFT may not use (54 atoms): 45 s on 4 vCPUs (AMD EPYC).", "The learned potential PET-OMat, screening and relaxations of candidate slabs, 6 runs: from 10 s (at most 96 atoms) to 24 min (at most 200 atoms, 12 faces) on 16 vCPUs (AMD EPYC), summing to 41 min.", "r²SCAN+rVV10 relaxation in a fixed cell, 7 runs (spin-polarised, cell with vacuum): from 2.4 min (108 atoms, 4 k-points, 12 steps) to 9.4 min (162 atoms, 10 k-points, 12 steps) on 16 vCPUs, summing to 42 min.", "r²SCAN+rVV10 single point, 13 runs (spin-polarised): from 35 s (54 atoms, 24 k-points) to 6.6 min (270 atoms, 6 k-points, cell with vacuum) on 16 vCPUs, summing to 29 min.", "r²SCAN+rVV10 single point with band energies, 4 runs (spin-polarised): from 26 s (54 atoms, 16 k-points, bands at 1 k-point) to 14 min (270 atoms, 6 k-points, bands at 14 k-points, cell with vacuum) on 16 vCPUs, summing to 36 min.", "HSE06 single point with band energies (54 atoms, 16 k-points, bands at 4 k-points, spin-polarised): 95 s on 32 vCPUs (AMD EPYC).", "HSE06 single point, 3 runs (spin-polarised, cell with vacuum): from 6.3 min (162 atoms, 2 k-points) to 8.4 min (108 atoms, 4 k-points) on 16 vCPUs (AMD EPYC), summing to 22 min.", "Together these used 46 vCPU-hours.", "These runs were for 4 cuts of its faces together."]}}